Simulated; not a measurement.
{"formula": "C3H5LiO2", "space_group": "P2_1/c", "property": "Bader charges", "method": {"name": "r²SCAN+rVV10, with Bader's analysis of the density", "program": "our DFT code", "known_error": "In our tests on over 100 crystals, our DFT code's and VASP's mean charges of an element differed by 0.01 e in the median, and by about 0.3 e at most, in perchlorates, where our DFT code's match a calculation with all the electrons."}, "notes": ["Sites are numbered by element in the order of the structure's list, and are given only where an element's atoms differ by 0.05 e or more.", "A Bader charge is not an oxidation state: in a salt it's usually smaller, and in an alloy it also counts how the atoms share the space.", "Our own script averages the atoms' charges, and gives any maximum of the density on a bond between two like atoms of a non-metal or metalloid to those atoms.", "The remaining notes are on the crystal's structure and ground state.", "The gap in r²SCAN+rVV10 is typically 20 to 30% too narrow, by our tests."], "structure": {"cell": {"a": 9.455, "b": 4.931, "c": 8.365, "beta": 93.25}, "sites": [["Li", "4e", 0.0061, 0.1001, 0.3553], ["H", "4e", 0.2147, 0.1639, 0.133], ["H", "4e", 0.3188, 0.7027, 0.2007], ["H", "4e", 0.3194, 0.1903, 0.9696], ["H", "4e", 0.4268, 0.7276, 0.0368], ["H", "4e", 0.4525, 0.5453, 0.6997], ["C", "4e", 0.1512, 0.5932, 0.4413], ["C", "4e", 0.2675, 0.0424, 0.0439], ["C", "4e", 0.3725, 0.6541, 0.6254], ["O", "4e", 0.0868, 0.0472, 0.833], ["O", "4e", 0.1214, 0.6624, 0.9678]], "relaxed_in": "r²SCAN+rVV10", "starting_structure": "a measured one from the Crystallography Open Database"}, "values": {"mean_charges_e": {"Li": 0.9, "H": 0.02, "C": 0.57, "O": -1.36}, "charges_of_unlike_sites_e": {"H1": 0.06, "H2": 0.02, "H3": 0.03, "H4": 0.0, "H5": 0.01, "C1": 1.71, "C2": 0.0, "C3": 0.0}, "mean_basin_volumes_Å3": {"Li": 3.0, "H": 7.4, "C": 7.9, "O": 16.7}}, "ground_state": {"method": "r²SCAN+rVV10", "program": "our DFT code", "energy_above_hull_meV_per_atom": 58, "magnetic_order": "none"}, "notes_on_the_results": {"notes": ["The remaining notes are on the crystal's structure and ground state.", "Its volume ends 5% smaller than in the measured structure from which it began. The calculation leaves out thermal and zero-point expansion."]}, "run_times": {"this_property": ["Our DFT code, r²SCAN+rVV10 single point with Bader charges (44 atoms, 96 k-points): 19 s on 16 vCPUs (AMD EPYC)."]}}